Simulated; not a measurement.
{"formula": "CrP4", "space_group": "C2/c", "property": "relaxed structure and ground state", "method": {"name": "PBE", "program": "dft", "in_general": "The crystal is relaxed with density functional theory in a plane-wave PAW code, using PBE, a GGA functional, with spin. DFT starts from a learned potential's guess (PET-MAD or PET-OMat) where that lies near the starting structure, and from the starting structure too where the guess goes far. A few collinear magnetic orders are tried wherever a moment survives, and the relaxation keeps the starting symmetry unless such an order lowers it. All this is at 0 K, for perfectly ordered crystals, without zero-point energy, spin–orbit coupling, a Hubbard U or long-range dispersion forces."}, "structure": {"cell": {"a": 5.2, "b": 10.757, "c": 5.723, "beta": 110.42}, "sites": [["Cr", "4e", 0, 0.0601, 0.25], ["P", "8f", 0.2271, 0.2816, 0.809], ["P", "8f", 0.2283, 0.4106, 0.324]], "relaxed_in": "PBE", "starting_structure": "a calculated one from the Materials Project", "before_relaxation": {"space_group": "C2/c", "cell": {"a": 5.174, "b": 10.696, "c": 5.725, "beta": 110.62}, "sites": [["Cr", "4e", 0, 0.061, 0.25], ["P", "8f", 0.2263, 0.2801, 0.8097], ["P", "8f", 0.2274, 0.4114, 0.3226]]}}, "values": {"volume_Å3_per_atom": 15.0, "density_g_per_cm3": 3.89, "formation_energy_eV_per_atom": -0.315, "band_gap_eV": 0.0, "magnetic_order": "none"}, "notes_on_the_results": {"notes": ["Relaxed CrP₄: space group C2/c, 10 atoms in the primitive cell, 15.00 Å³ per atom, 3.89 g/cm³", "Neighbours: Cr has 6 P (2 at 2.28, 2 at 2.32 and 2 at 2.37 Å) [CrP₆ octahedron, angles 83 to 96°]. P1 has 3 P (2 at 2.22 and 1 at 2.24 Å) and 1 Cr at 2.32 Å. P2 has 2 P at 2.22 and 2.24 Å and 2 Cr at 2.28 and 2.37 Å. The shortest Cr–Cr distance is 3.14 Å.", "Formation energy: −0.315 eV per atom, from antiferromagnetic bcc Cr (space group Im-3m) and black P (space group Cmce; measured enthalpies usually start from red P or else from white P, which lies higher).", "Magnetism: no moments. No lower state came from starting with parallel or opposed spins.", "Band gap (PBE): none, as the valence and conduction bands overlap, by at least 0.22 eV. The density of states at the Fermi level, averaged over about 0.1 eV, is 0.16 per eV per atom."]}, "run_times": {"this_calculation": ["PBE single point, 12 runs (10 atoms): from 6 s (80 k-points, spin-polarised) to 23 s (240 k-points, spin-polarised, light settings) on 4 vCPUs (AMD EPYC), summing to 2.7 min.", "PBE single point, 10 runs (20 atoms, spin-polarised, light settings): from 7 s (120 k-points) to 17 s (147 k-points) on 16 vCPUs, summing to 1.8 min.", "PBE relaxation (10 atoms, 120 k-points, 6 steps): 15 s on 4 vCPUs (AMD EPYC).", "PBE relaxation, 3 runs: from 8 s (10 atoms, 294 k-points, 4 steps) to 33 s (20 atoms, 126 k-points, spin-polarised, 11 steps) on 16 vCPUs, summing to 72 s.", "PBE single point with band energies, 2 runs (10 atoms, 320 k-points): 17 s (bands at 452 k-points) and 34 s (bands at 1,524 k-points) on 16 vCPUs.", "PBE single point with band energies, 2 runs (10 atoms, 320 k-points): 8 s (bands at 22 k-points) and 8 s (bands at 26 k-points) on 4 vCPUs (AMD EPYC).", "Together these used 74 vCPU-minutes."]}}